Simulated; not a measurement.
{"formula": "Ca2CoRh4B4", "space_group": "Fmmm", "property": "optical response and colour of a metal", "method": {"name": "r²SCAN", "program": "dft", "known_error": "In our tests on 21 metals, its reflectance near 633 nm missed the measured one by 4 percentage points in the median, but by 19 to 28 in copper, TiN and AuAl₂, and in an earlier test by 38 in VN."}, "notes": ["The spectrum is that of independent particles, without local fields or spin–orbit coupling. The free electrons' damping isn't calculated, but taken as 0.1 eV. The transitions between bands are smeared by 0.1 eV, and their lifetimes, which would smooth peaks and dips, are left out.", "A reflectance is a flat surface's at normal incidence, and the colour is that of its mirror reflection in daylight. They and ε are means over polarisations. The film is free-standing and has that mean ε, and the sunlight is AM1.5G. The sphere is far smaller than the wavelength, and a value for a range is a mean over photon energy.", "The lowest plasmon is taken as the first energy at which ε₁ rises through zero with an ε₂ under 2, or under 5 if that zero is sharp. The strongest peak of energy loss can lie far higher. Over 8 eV ε₁ often grazes zero, so the plasmon can be many eV wide, and another zero could have counted. Its energy hasn't been tested against measurement.", "The remaining notes are on the crystal's structure and ground state.", "r²SCAN puts the magnetic metals Cr, Fe and Co too low in energy beside many of their compounds, so one that has been made can seem unstable, most of all where that element is among its competing phases."], "values": {"unscreened_plasma_energy_of_free_electrons_eV": 3.33, "least_unscreened_plasma_energy_over_polarisations_eV": 2.35, "polarisation_of_plasmon_and_onset": "along c", "lowest_plasmon_eV": 13.62, "interband_onset_eV": null, "reflectance_percent": {"450 nm": 47, "550 nm": 52, "633 nm": 54, "650 nm": 54}, "permittivity_at_633_nm": {"ε1": 1.3, "ε2": 21}, "interband_ε2": {"0.5 eV": 16, "0.75 eV": 16, "1 eV": 22, "1.25 eV": 22, "1.5 eV": 29, "2 eV": 20, "3 eV": 11, "5 eV": 7.2}, "colour_CIELAB": {"L*": 77, "a*": 0, "b*": 4, "C*": 4}, "sunlight_absorbed_by_an_opaque_piece_percent": 48, "daylight_through_a_10_nm_film_percent": 24, "width_of_hyperbolic_range_eV": 0.1, "absorption_of_a_small_sphere_in_water_um2_per_um3": {"400 to 700 nm": 17, "700 to 1350 nm": 4.3}, "mean_interband_ε2_from_800_to_2500_nm": 21}, "structure": {"cell": {"a": 5.451, "b": 9.355, "c": 11.16}, "sites": [["Ca", "8i", 0, 0, 0.36], ["Co", "4a", 0, 0, 0], ["Rh", "8e", 0.25, 0.25, 0], ["Rh", "8f", 0.25, 0.25, 0.25], ["B", "16m", 0, 0.1512, 0.1289]], "relaxed_in": "r²SCAN", "starting_structure": "a calculated one from the Open Quantum Materials Database"}, "ground_state": {"method": "r²SCAN", "program": "dft", "energy_above_hull_meV_per_atom": 36, "magnetic_order": "none"}, "notes_on_the_results": {"notes": ["The free electrons' plasma energy is 3.33 eV (3.2 along a, 2.3 along b and 4.2 along c). The plasmon is given for light polarised along c, where the crystal conducts best. That polarisation's ε₁ first rises through zero at 0.78 eV, but with an ε₂ of 15 that is too damped to count as a plasmon. The lowest zero that is sharp, or has little loss, is the plasmon at 13.62 eV.", "Up to 8 eV, the mean ε₂ of the transitions between bands has a local peak of 30 at 1.5 eV. For light polarised along c, the ε₂ of the transitions between bands is already over 1 at 0.3 eV, the lowest energy that is looked at, so no onset is given. A clear window, in which it stays under 1 just above the plasmon, is looked for only where the plasmon lies under 5 eV.", "At 633 nm, by axis, ε is 3.2 + 20i along a, −3.6 + 20i along b and 4.3 + 23i along c. Depending on the polarisation, it reflects 51% along a, 57% along b and 53% along c, a contrast of 6 points.", "The absorption of a small sphere of it in water has no strong, clear peak between 0.5 and 5 eV, but rises to 49 μm² per μm³ by 5 eV. The sphere's plasmon needs ε₁ near −3.5 and a small ε₂.", "From 0.55 eV to 0.65 eV the crystal is hyperbolic: ε₁ is negative for one polarisation and positive for another, and in both larger in size than ε₂. The loss matters least at 0.62 eV, where ε is 1.7 + 20i along a, 19 + 17i along b and −25 + 22i along c. Its lower end is set by the positive ε₁, and just beyond it ε is 15 + 15i along b. Its upper end is set by the negative ε₁, and just beyond it ε is −18 + 18i along c."]}, "run_times": {"this_property": ["r²SCAN single point with independent-particle optics (11 atoms, 432 k-points, 216-point k-mesh for the optics, 140 bands, k·p interpolation between the k-points): 95 s on 4 vCPUs (AMD EPYC)."]}}